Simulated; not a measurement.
{"formula": "RbFeBP2O8(OH)", "space_group": "P2_1/c", "property": "orbital make-up of the electronic states", "method": {"name": "r²SCAN+U (U = 2.5 eV on Fe), with Löwdin's projections of the states", "program": "our DFT code", "known_error": "In our tests on eleven compounds of Cr to Ni, VASP's U, which acts on other orbitals than our DFT code's, gave the d states 1 to 9 points more of the valence edge, in one made the lowest empty state another band's, and moved the d states' centre up by up to 0.4 eV and the anion's p down by up to 0.6 in the five where those were compared, while another choice of orbitals often changes a share by 10 to 60% of itself."}, "notes": ["Our DFT code projects the states on free atoms' orbitals, made orthogonal by Löwdin's method, and our own script averages over energy, so counts and shares are approximate.", "A shell's centre is the mean energy of the middle 80% of its filled states, over all its element's atoms, and its marks are the means around their 10% and 90% points. Its count includes its share of the bonds, so a formally empty shell has one too.", "What a shell has below the lowest energy that is counted, as in the 2s bands of N, O and F, is left out, so its count can be short.", "Energies are from the valence-band top, and states are counted down to −12 eV, or −17 for Rb 4p. A shell may have gaps between its marks, so its centre is a mean and needn't be a level. Weight in a distant band can pull a mark far out, and the centre too.", "The U lowers the filled states of the shell that it acts on and raises the empty ones, so these figures depend on its size.", "The shares of the highest filled and the lowest empty state are means over any states that are degenerate with them. Those within 0.3 eV can differ, since a flatter band nearby can outweigh that state.", "The rest of the states lies in shells that aren't named, such as most elements' outer s, or in no orbital, as between the atoms. Most metals' empty p shells aren't projected on, so their neighbours' counts and shares take in part of that weight.", "These states are calculated without spin–orbit coupling, which would split Rb 4p.", "The remaining notes are on the crystal's structure and ground state.", "In our tests on oxides, the gap in r²SCAN with a U missed measured ones by 0.5 eV on average, and was about as often too wide as too narrow.", "r²SCAN+U can choose the wrong magnetic order, or give one to a crystal that really has none."], "values": {"filled_shells": {"Rb 4p": {"electrons_per_atom": 6.0, "centre_eV": -8.26, "lower_mark_eV": -8.5, "upper_mark_eV": -8.0}, "Fe 3d": {"electrons_per_atom": 5.6, "centre_eV": -5.54, "lower_mark_eV": -7.4, "upper_mark_eV": -1.7}, "H 1s": {"electrons_per_atom": 0.3, "centre_eV": -6.82, "lower_mark_eV": -8.3, "upper_mark_eV": -3.4}, "B 2p": {"electrons_per_atom": 1.1, "centre_eV": -6.64, "lower_mark_eV": -9.0, "upper_mark_eV": -3.5}, "P 3p": {"electrons_per_atom": 1.1, "centre_eV": -5.23, "lower_mark_eV": -7.9, "upper_mark_eV": -2.3}, "O 2p": {"electrons_per_atom": 5.1, "centre_eV": -3.01, "lower_mark_eV": -7.3, "upper_mark_eV": -0.5}}, "shares_within_0.3_eV_of_the_valence_band_top_percent": {"O 2p": 92, "Fe 3d": 6, "the rest": 2}, "shares_within_0.3_eV_of_the_conduction_band_bottom_percent": {"Fe 3d": 91, "O 2p": 7, "P 3p": 1, "the rest": 1}, "shares_of_the_highest_filled_state_percent": {"O 2p": 93, "Fe 3d": 5, "the rest": 2}, "shares_of_the_lowest_empty_state_percent": {"Fe 3d": 92, "O 2p": 5, "the rest": 2}}, "structure": {"cell": {"a": 9.43, "b": 8.342, "c": 9.721, "beta": 102.06}, "sites": [["Rb", "4e", 0.1917, 0.0996, 0.065], ["Fe", "4e", 0.2076, 0.6559, 0.9328], ["H", "4e", 0.4003, 0.0777, 0.5055], ["B", "4e", 0.3342, 0.0598, 0.6943], ["P", "4e", 0.075, 0.5613, 0.2079], ["P", "4e", 0.4207, 0.7401, 0.7185], ["O", "4e", 0.0748, 0.5116, 0.8072], ["O", "4e", 0.0905, 0.6648, 0.0826], ["O", "4e", 0.1066, 0.6529, 0.3477], ["O", "4e", 0.1892, 0.0792, 0.7238], ["O", "4e", 0.3139, 0.0509, 0.5389], ["O", "4e", 0.3473, 0.6292, 0.8061], ["O", "4e", 0.3641, 0.7185, 0.5619], ["O", "4e", 0.4128, 0.2058, 0.7464], ["O", "4e", 0.41, 0.582, 0.2634]], "relaxed_in": "r²SCAN+U (U = 2.5 eV on Fe)", "starting_structure": "a calculated one from the Materials Project"}, "ground_state": {"method": "r²SCAN+U", "program": "our DFT code", "energy_above_hull_meV_per_atom": 0, "magnetic_order": "antiferromagnetic"}, "notes_on_the_results": {"notes": ["The highest energy at which Rb 4p holds most of the states is −8.10 eV, and the next band begins 0.15 eV above that."]}, "run_times": {"this_property": ["Our DFT code, r²SCAN+U single point with density of states (60 atoms, 3×3×3 k-mesh, 252-point k-mesh for the density of states, spin-polarised): 8.1 min on 16 vCPUs (AMD EPYC)."]}}